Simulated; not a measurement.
{"formula": "Cs2HgO2", "space_group": "I4/mmm", "property": "phonon spectrum", "method": {"name": "harmonic phonons by finite displacements in r²SCAN+rVV10", "program": "The DFT code for the forces and phonopy 4.13 for the interpolation, with our own scripts for the force constants and sums", "known_error": "In our tests of r²SCAN on insulators without moments, the highest optical frequency at Γ, without any longitudinal shift, was typically 1.3% from the measured one (91 crystals) and the entropy at 298 K 1.2% (62), with nine in ten within about 6 and 4%, but one soft polar mode was 30% too low."}, "notes": ["The force constants are from frozen waves at 10 distinct wavevectors, on a superlattice that is at least 12 Å across.", "The LO–TO splitting is from Born charges and ε∞ found by perturbation theory with r²SCAN.", "The optical frequencies at Γ are without the shift of the longitudinal modes.", "The sums over the modes are given whether or not the crystal survives to each temperature, and leave out anharmonicity and thermal expansion.", "An instability between the calculated wavevectors could be missed, as could a weak one to a uniform strain.", "The Debye temperature is that of a Debye spectrum with the same mean frequency, and can lie far from the usual one, which rests on the sound waves.", "The dispersion's lines are in the reciprocal axes of the conventional cell, and run from Γ up to the wave that doubles the primitive cell. A point with * is interpolated, which is least sure for the lowest branches, and can make a real mode imaginary. At ζ = 0 the longitudinal modes have their shift for that direction.", "Wavevectors q are in the reciprocal axes of the conventional cell.", "The values leave out spin–orbit coupling.", "The remaining notes are on the crystal's structure and ground state.", "The gap in r²SCAN+rVV10 is typically 20 to 30% too narrow, by our tests."], "structure": {"cell": {"a": 4.347, "c": 14.501}, "sites": [["Cs", "4e", 0, 0, 0.3355], ["Hg", "2a", 0, 0, 0], ["O", "4e", 0, 0, 0.1354]], "relaxed_in": "r²SCAN+rVV10", "starting_structure": "a measured one from the Crystallography Open Database"}, "values": {"has_imaginary_modes": false, "highest_frequency_cm-1": 686, "optical_frequencies_at_gamma_cm-1": [49, 49, 66, 66, 80, 88, 121, 121, 210, 210, 614, 617], "highest_longitudinal_frequency_at_gamma_cm-1": 686, "frequencies_at_zone_boundary_cm-1": {"q = (0, 0, 1)": [26, 26, 30, 30, 67, 74, 74, 78, 78, 120, 120, 210, 210, 623, 675], "q = (1/2, 1/2, 0)": [26, 40, 42, 53, 68, 72, 77, 79, 86, 136, 137, 218, 219, 606, 618], "q = (1/2, 0, 1/2)": [34, 54, 56, 56, 58, 60, 65, 88, 94, 139, 210, 223, 265, 610, 617]}, "dispersion_cm-1": {"(ζ, 0, 0)": {"ζ = 0": [0, 0, 0, 49, 49, 66, 80, 81, 88, 121, 121, 210, 272, 614, 617], "ζ = 1/4*": [20, 32, 41, 57, 63, 63, 68, 88, 89, 130, 168, 214, 271, 612, 613], "ζ = 1/2": [42, 49, 54, 56, 57, 59, 66, 91, 92, 139, 209, 223, 266, 611, 617], "ζ = 3/4*": [41, 42, 43, 47, 63, 68, 70, 79, 84, 130, 178, 218, 239, 614, 646], "ζ = 1": [26, 26, 30, 30, 67, 74, 74, 78, 78, 120, 120, 210, 210, 623, 675]}, "(ζ, ζ, 0)": {"ζ = 0": [0, 0, 0, 49, 49, 66, 80, 81, 88, 121, 121, 210, 272, 614, 617], "ζ = 1/8*": [13, 13, 35, 56, 58, 67, 72, 85, 87, 125, 148, 212, 270, 613, 615], "ζ = 1/4": [21, 27, 53, 55, 67, 68, 69, 85, 88, 131, 174, 216, 256, 610, 613], "ζ = 3/8*": [25, 37, 46, 54, 71, 71, 76, 83, 85, 135, 158, 219, 232, 607, 616], "ζ = 1/2": [26, 40, 42, 53, 68, 72, 77, 79, 86, 136, 137, 218, 219, 606, 618]}, "(0, 0, ζ)": {"ζ = 0": [0, 0, 0, 49, 49, 66, 66, 80, 111, 121, 121, 210, 210, 614, 686], "ζ = 1/4*": [7, 7, 18, 47, 47, 68, 68, 80, 108, 121, 121, 210, 210, 615, 684], "ζ = 1/2": [13, 13, 37, 41, 41, 71, 71, 79, 101, 121, 121, 210, 210, 618, 681], "ζ = 3/4*": [20, 20, 35, 35, 54, 73, 73, 78, 89, 120, 120, 210, 210, 622, 676], "ζ = 1": [26, 26, 30, 30, 67, 74, 74, 78, 78, 120, 120, 210, 210, 623, 675]}}, "density_of_states": {"bin_width_cm-1": 40, "percent_of_modes": [10, 37, 13, 8, 4, 9, 5, 0, 0, 0, 0, 0, 0, 0, 0, 12, 1]}, "mean_frequency_cm-1": 170, "mean_frequency_by_element_cm-1": {"Cs": 65, "Hg": 84, "O": 318}, "debye_temperature_of_the_mean_frequency_K": 326, "widest_gap_cm-1": 334, "branch_groups": [{"branches": 9, "range_cm-1": [0, 111], "kinetic_energy_percent": {"Cs": 66, "Hg": 31}}, {"branches": 4, "range_cm-1": [120, 272], "kinetic_energy_percent": {"O": 95}}, {"branches": 2, "range_cm-1": [606, 686], "kinetic_energy_percent": {"O": 93}}], "zero_point_energy_meV_per_atom": 31.6, "vibrational_free_energy_meV_per_atom": {"50 K": 30, "100 K": 22, "200 K": -7, "298 K": -46, "600 K": -209, "1000 K": -482}, "vibrational_entropy_J_per_K_mol_atoms": {"50 K": 9.9, "100 K": 20.5, "200 K": 34.0, "298 K": 42.7, "600 K": 59.2, "1000 K": 71.7}, "isochoric_heat_capacity_J_per_K_mol_atoms": {"50 K": 12.6, "100 K": 17.7, "200 K": 21.1, "298 K": 22.7, "600 K": 24.2, "1000 K": 24.7}, "isochoric_specific_heat_at_298_K_J_per_g_K": 0.228, "mean_on_site_force_constant_N_per_m": {"Cs": 37, "Hg": 257, "O": 136}, "rms_displacement_along_one_axis_at_298_K_Å": {"Cs": 0.15, "Hg": 0.146, "O": 0.168}, "rms_displacement_along_one_axis_at_0_K_Å": {"Cs": 0.047, "Hg": 0.042, "O": 0.074}, "rms_displacement_by_axis_at_298_K_Å": {"Cs": {"c": 0.153, "perpendicular to c": 0.148}, "Hg": {"c": 0.145, "perpendicular to c": 0.146}, "O": {"c": 0.15, "perpendicular to c": 0.176}}}, "ground_state": {"method": "r²SCAN+rVV10", "program": "dft", "energy_above_hull_meV_per_atom": 0, "magnetic_order": "none"}, "notes_on_the_results": {"notes": ["The zone's boundary is listed only where a wave doubles the cell. The softest mode there has 87% of its kinetic energy on Cs and 13% on O, and moves the atoms mostly perpendicular to c. O moves furthest."]}, "run_times": {"this_property": ["r²SCAN+rVV10 single point, 7 runs (5 atoms, 256 k-points): 10 to 20 s each on 4 vCPUs (AMD EPYC), summing to 2.0 min.", "r²SCAN+rVV10 single point, 31 runs: from 9 s (10 atoms, 128 k-points) to 26 s (20 atoms, 64 k-points) on 16 vCPUs (AMD EPYC), summing to 8.8 min.", "r²SCAN DFPT permittivity and Born charges with their ground state (5 atoms, 100 k-points, further k-points of its own for the field's response): 17 s on 4 vCPUs (AMD EPYC).", "phonopy, phonon spectrum and thermal properties from given force constants (5 atoms): 2 s on 4 vCPUs (AMD EPYC).", "phonopy, phonon density of states from given force constants (5 atoms): 2 s on 4 vCPUs (AMD EPYC).", "phonopy, phonon dispersion from given force constants (5 atoms): 2 s on 4 vCPUs (AMD EPYC).", "Together these used 2.5 vCPU-hours."]}}